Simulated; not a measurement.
{"formula": "BiP5O14", "space_group": "Pnma", "property": "effective masses", "method": {"name": "r²SCAN without spin–orbit coupling or phonons, as the bare bands' conductivity masses, averaged over each edge's carriers at 300 K", "program": "The DFT code and BoltzTraP2 26.3.1"}, "notes": ["A carrier's mass is the harmonic mean over directions.", "The distance to the next band is the least at one k-point, among the states within 0.1 eV of the edge.", "Spin–orbit coupling on its heavy atoms can change the masses markedly.", "Coordinates of k are in the reciprocal axes of the conventional cell.", "The remaining notes are on the crystal's structure and ground state.", "With spin–orbit coupling a gap in r²SCAN is usually too narrow, so it needn't be nearer the real one than the gap without."], "caution": "Some of these results are doubtful; see the notes after them.", "structure": {"cell": {"a": 8.769, "b": 12.963, "c": 9.127}, "sites": [["Bi", "4c", 0.0227, 0.25, 0.0641], ["P", "4c", 0.4315, 0.25, 0.0036], ["P", "8d", 0.0082, 0.5835, 0.2976], ["P", "8d", 0.2438, 0.5634, 0.7714], ["O", "4c", 0.2745, 0.25, 0.9426], ["O", "4c", 0.4645, 0.25, 0.1619], ["O", "8d", 0.007, 0.634, 0.1546], ["O", "8d", 0.0258, 0.1544, 0.5673], ["O", "8d", 0.114, 0.5031, 0.6793], ["O", "8d", 0.1571, 0.111, 0.1585], ["O", "8d", 0.1635, 0.5317, 0.3434], ["O", "8d", 0.1763, 0.623, 0.8926]], "relaxed_in": "r²SCAN", "starting_structure": "a calculated one from the Materials Project"}, "values": {"electron_mass_mₑ": 3.1, "electron_masses_by_direction_mₑ": {"along c": 1.4, "along b": 6.2, "along a": 7.8}, "electron_density_of_states_mass_mₑ": 6.1, "effective_density_of_conduction_states_at_300_K_per_cm3": 3.8e+20, "conduction_bottom_at": "zone-boundary point k = (0, 0.5, 0.5)", "distance_to_the_next_conduction_band_eV": 0.0, "hole_mass_mₑ": 12, "hole_masses_by_direction_mₑ": {"along a": 6.9, "along b": 15, "along c": 22}, "hole_density_of_states_mass_mₑ": 12, "effective_density_of_valence_states_at_300_K_per_cm3": 1e+21, "valence_top_at": "near k = (0.36, 0, 0)", "distance_to_the_next_valence_band_eV": 0.0}, "ground_state": {"method": "r²SCAN", "program": "dft", "energy_above_hull_meV_per_atom": 0, "magnetic_order": "none"}, "notes_on_the_results": {"notes": ["Two bands meet at the conduction bottom, to within 5 meV.", "With spin–orbit coupling the conduction bottom is at Γ, so the electrons' masses may differ from these.", "The remaining notes are on the crystal's structure and ground state.", "The ground state's band edges weren't searched for again with spin–orbit coupling, so its gap with that may be too wide.", "Without spin–orbit coupling, a wide gap in r²SCAN of an oxide of Bi is typically within about 10% of the measured edge of absorption."], "on_the_method": {"known_error": "We have no test on bands as narrow as its electrons' and holes', whose masses depend strongly on the functional, and whose real carriers often hop as small polarons."}}, "run_times": {"this_property": ["r²SCAN single point with band energies, 6 runs (80 atoms, 12 k-points): from 8 s (bands at 1 k-point) to 6.0 min (bands at 320 k-points) on 16 vCPUs, summing to 17 min.", "BoltzTraP2, band interpolation and Boltzmann transport (80 atoms, 25 bands, 359 irreducible k-points): 5 s on 4 vCPUs (AMD EPYC).", "Together these used 4.4 vCPU-hours."]}}